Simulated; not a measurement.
{"formula": "CsKBr2F2", "space_group": "I4mm", "property": "spin–orbit splittings at the band edges", "method": {"name": "r²SCAN with spin–orbit coupling", "program": "dft", "known_error": "In our tests on 11 semiconductors with no atom heavier than tellurium, r²SCAN's split-off energies were typically 5% under the measured ones (in Carrier and Wei, arXiv:cond-mat/0403409), while its gaps are usually too narrow, and its spin splittings have had only one test against measurement (Sakano et al., arXiv:1205.3005)."}, "notes": ["The bands, and so the gap, were made self-consistent with spin–orbit coupling, with no atom moved.", "Coordinates of k are in the reciprocal axes of the conventional cell.", "The remaining notes are on the crystal's structure and ground state.", "The gap of a halide in r²SCAN+rVV10 is typically 25 to 35% too narrow, by our tests."], "structure": {"cell": {"a": 4.025, "c": 19.864}, "sites": [["Cs", "2a", 0, 0, 0], ["K", "2a", 0, 0, 0.3446], ["Br", "2a", 0, 0, 0.6166], ["Br", "2a", 0, 0, 0.7365], ["F", "2a", 0, 0, 0.4711], ["F", "2a", 0, 0, 0.8513]], "relaxed_in": "r²SCAN+rVV10", "starting_structure": "a calculated one from the Open Quantum Materials Database"}, "values": {"r²SCAN_gap_without_the_coupling_eV": 2.54, "r²SCAN_gap_with_the_coupling_eV": 2.47, "valence_top_at": "zone-boundary point k = (0, 0, 1)", "conduction_bottom_at": "zone-boundary point k = (0, 0, 1)", "valence_spin_splitting_meV": 0, "valence_spin_splitting_coefficient_α_eV_Å": "under 0.05", "conduction_spin_splitting_meV": 0, "conduction_spin_splitting_coefficient_α_eV_Å": "under 0.05"}, "ground_state": {"method": "r²SCAN+rVV10", "program": "dft", "energy_above_hull_meV_per_atom": 35, "magnetic_order": "none"}, "notes_on_the_results": {"notes": ["Without the coupling, neither edge is a threefold level that lies clear of the other bands, so no split-off energy is given.", "Spins at the valence edge: the band's two branches lie within 1 meV of each other. Near the zone-boundary point k = (0, 0, 1) they have no splitting that is linear in k, or one with a coefficient under 0.05 eV Å.", "Spins at the conduction edge: the band's two branches lie within 1 meV of each other. Near the zone-boundary point k = (0, 0, 1) they have no splitting that is linear in k, or one with a coefficient under 0.05 eV Å. The fit gives about 0.022, which is too small to be resolved here."]}, "run_times": {"this_property": ["r²SCAN single point, 2 runs (6 atoms): 5 s (243 k-points) and 10 s (64 k-points) on 4 vCPUs.", "r²SCAN single point with band energies, 2 runs (6 atoms, 64 k-points): 13 s (bands at 19 k-points) and 14 s (bands at 56 k-points) on 4 vCPUs (Intel Xeon).", "r²SCAN+SOC single point with band energies (6 atoms, 64 k-points, with a search for the band edges over many further k-points): 20 s on 16 vCPUs (Intel Xeon).", "Together these used 8.1 vCPU-minutes."]}}